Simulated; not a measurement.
{"reaction": "SbH2(NCO) → SbH + HNCO", "what": "Reductive elimination of H–NCO from dihydrido(isocyanato)antimony, in the gas", "ligands": {"NCO": "isocyanato"}, "about": "Each species is calculated as one uncharged molecule in vacuum, in its lowest form found, whatever its form in a real solid, liquid or vapour. Molecules are chosen to fill series, and some have never been made.", "series": ["Reductive elimination of H–NCO from MH2(NCO), in the gas", "Reductive elimination of H–X from SbH2X, in the gas"], "method": {"program": "The DFT code, in Gaussian basis sets, with all electrons and scalar relativity (X2C).", "structures": "Shapes, conformers and spins were searched with the learned potential OrbMol-v2. The lowest few of each spin were then relaxed in PBE0-D3(BJ), which also gave the harmonic vibrations. That used x2c-TZVPPall on C and H, and the energies' basis on other atoms.", "energies": "Single points on those structures, each with a search for lower electronic states, in x2c-TZVPPall (quadruple zeta from K on) with added diffuse functions, and with no counterpoise correction. Open shells are unrestricted, and so is a singlet where that lowers it. Each species has the spin that is lowest in ωB97M-V, which is the main method. ωB97M(2) is a double hybrid.", "CCSD(T)": "On restricted Hartree–Fock orbitals, in x2c-TZVPPall, plus MP2's change on going to x2c-QZVPPall with added diffuse functions. Hf to Hg instead have cc-pwCVTZ-PP and cc-pwCVQZ-PP, with core potentials. The valence is correlated, with any shells just under it, and the rest is frozen. It isn't extrapolated to a complete basis.", "thermal_terms": "An ideal gas at 1 bar, of rigid rotors with PBE0-D3(BJ)'s unscaled harmonic vibrations. The entropy of modes under about 100 cm⁻¹ is damped by Grimme's formula. Only one conformer counts, so entropies and free energies of floppy molecules are rough. All the methods share these terms, and the spin–orbit shift.", "charges_and_bond_orders": "Intrinsic charges and spin populations come from the DFT code's own form of intrinsic atomic orbitals, and bond orders are Wiberg–Mayer indices in similar orbitals.", "spin_orbit_coupling": "Its shift is that of self-consistent two-component PBE0, in a triple-zeta basis with spin–orbit core potentials on heavy atoms. A light degenerate radical has its first-order lowering instead, and a free F, Cl or Br atom has its hydride's shift plus that lowering (an atom's from the DFT code's built-in PBE atom)."}, "check_against_measurements": "This reaction counts as unchecked, as the check had too few cases like it. On 16 measured enthalpies of reductive elimination (of H2, CH4, SiH4 or a halogen, mostly from groups 13 and 14), ωB97M-V is off by a mean of 11 kJ/mol (3.7%), and passes the marks that were set beforehand.", "check_of_the_search": "Of 139 random reactions that were searched again, with 2.5 times the effort and other random starts, 0 of 263 species and 2 of 32 saddles came out over 4 kJ/mol lower. The largest fall in a barrier was 41 kJ/mol (13%). The reaction enthalpies moved by a mean of 0.1 kJ/mol (0.04%). That leaves out 1 whose repeat hadn't ended.", "products_less_reactants": {"enthalpy_at_298_K_kJ_per_mol": {"ωB97M-V": 105.4, "PBE0-D3(BJ)": 106.4, "r²SCAN-D4": 103.1, "ωB97M(2)": 111.7, "CCSD(T)": 103.6}, "agreement": "The 5 values agree on its sign. They span 9 kJ/mol, or 8% of ωB97M-V's.", "its_parts_kJ_per_mol": {"ωB97M-V electronic energy": 107.7, "spin–orbit shift": -4.3, "PBE0-D3(BJ) zero-point energy": -2.2, "heating to 298 K": 4.2}, "PBE0-D3(BJ)_entropy_at_298_K_J_per_mol_K": 131, "ωB97M-V_Gibbs_energy_at_1_bar_kJ_per_mol": {"298 K": 66, "500 K": 38, "700 K": 10}, "D3(BJ)_dispersion's_part_of_PBE0's_value_kJ_per_mol": 6.2}, "barrier": {"path": "One step, in the reactant's spin, in which a hydrogen moves from the centre to the ligand, which leaves. No other mechanism was searched, and one may be faster. No saddle in the product's spin was searched, nor the crossing to it, so the real rate may be higher or lower by powers of ten.", "search": "It's the lowest found in 16 tries with the learned potential OrbMol-v2, refined in PBE0-D3(BJ). It was followed downhill to both sides in PBE0-D3(BJ) too.", "check_against_measurements": "This reaction counts as unchecked, as the check had too few cases like it. A check on 9 measured activation energies (of β-hydride elimination from alkyls of B, Al and Ga, and of the decay of SiH4, Si2H6 and GeH4) missed its marks, as only 5 gave a saddle in PBE0. With ωB97M-V added for such saddles, 9 of the same cases give one, and ωB97M-V is off by a mean of 10 kJ/mol (6.3%), and most on Si2H6, whose saddle lies under its products. Its changes between like molecules are 83% off, and too few are clear for a verdict.", "notes": ["The saddle is a singlet, and leads to products of that spin or to their complex. Reaching the triplet product needs a change of spin, and a saddle in that spin may lie lower."], "from_the_separate_reactants_to_the_saddle_without_tunnelling": {"enthalpy_at_298_K_kJ_per_mol": {"ωB97M-V": 203.6, "PBE0-D3(BJ)": 191.1, "r²SCAN-D4": 186.3, "ωB97M(2)": 204.6, "CCSD(T)": 200.9}, "agreement": "The 5 values agree on its sign. They span 18 kJ/mol, or 9% of ωB97M-V's.", "its_parts_kJ_per_mol": {"ωB97M-V electronic energy": 213.1, "spin–orbit shift": -2.0, "PBE0-D3(BJ) zero-point energy": -6.9, "heating to 298 K": -0.6}, "PBE0-D3(BJ)_entropy_at_298_K_J_per_mol_K": 1, "ωB97M-V_Gibbs_energy_at_1_bar_kJ_per_mol": {"298 K": 203, "500 K": 202, "700 K": 202}, "D3(BJ)_dispersion's_part_of_PBE0's_value_kJ_per_mol": -0.1}, "saddle_in_PBE0-D3(BJ)": {"imaginary_wavenumber_cm⁻¹": 1333, "breaking": [{"bond": "Sb–H", "length_Å": 1.87, "order": 0.56}, {"bond": "Sb–N", "length_Å": 2.231, "order": 0.59}], "forming": [{"bond": "N–H", "length_Å": 1.314, "order": 0.38}], "moving_hydrogen's_intrinsic_charge_e": 0.21, "centre's_intrinsic_charge_e": 0.27, "atoms_Å": "Sb 0.000 0.000 0.000; H -1.530 -0.708 -0.314; H -0.798 1.290 1.093; O -3.069 2.842 -0.575; C -2.021 2.422 -0.298; N -0.911 2.037 0.017"}}, "rates": {"method": "Transition-state theory for this one path, with no tunnelling or recrossing. It's capped where the step or its reverse would outrun the collisions of hard spheres 5 Å across. No saddle in the product's spin was searched, nor the crossing to it, so the real rate may be higher or lower by powers of ten. It's the forward rate alone, in the high-pressure limit, so a small molecule at a reactor's pressure can be far slower, and a surface far faster. The rates aren't checked against measurements, and an error of 10 kJ/mol changes one 8-fold at 300 °C. The methods share their entropies, whose error can be tenfold too, and isn't in the spread.", "200 °C": {"log10_of_the_rate_per_s": {"ωB97M-V": -9.4, "PBE0-D3(BJ)": -8.0, "r²SCAN-D4": -7.5, "ωB97M(2)": -9.5, "CCSD(T)": -9.1}, "spread_across_methods_in_powers_of_ten": 2.0, "in_ωB97M-V": {"set_by": "the saddle", "ΔH_kJ_per_mol": 203, "log10_of_the_prefactor_of_exp(−ΔH/RT)_per_s": 13.0}}, "300 °C": {"log10_of_the_rate_per_s": {"ωB97M-V": -5.3, "PBE0-D3(BJ)": -4.2, "r²SCAN-D4": -3.8, "ωB97M(2)": -5.4, "CCSD(T)": -5.1}, "spread_across_methods_in_powers_of_ten": 1.7, "in_ωB97M-V": {"set_by": "the saddle", "ΔH_kJ_per_mol": 203, "log10_of_the_prefactor_of_exp(−ΔH/RT)_per_s": 13.1}}, "400 °C": {"log10_of_the_rate_per_s": {"ωB97M-V": -2.5, "PBE0-D3(BJ)": -1.5, "r²SCAN-D4": -1.2, "ωB97M(2)": -2.6, "CCSD(T)": -2.3}, "spread_across_methods_in_powers_of_ten": 1.4, "in_ωB97M-V": {"set_by": "the saddle", "ΔH_kJ_per_mol": 202, "log10_of_the_prefactor_of_exp(−ΔH/RT)_per_s": 13.2}}}, "species": [{"species": "SbH2(NCO)", "name": "dihydrido(isocyanato)antimony", "formula": "CH2NOSb", "spin": "singlet", "starts_relaxed": {"by the learned potential": 24, "by DFT, until clearly higher": 5}, "in_PBE0-D3(BJ)": {"bonds_to_the_centre": [{"ligand": "H", "count": 2, "distances_Å": {"Sb–H": 1.711}, "bond_order": 0.97, "relaxed_force_constant_N_per_m": 223, "ligand's_intrinsic_charge_e": -0.09}, {"ligand": "NCO", "count": 1, "distances_Å": {"Sb–N": 2.031}, "bond_order": 0.75, "relaxed_force_constant_N_per_m": 247, "ligand's_intrinsic_charge_e": -0.48}], "angles_degrees": {"H–Sb–H": [91], "H–Sb–N": [93]}, "centre's_charge_e": {"intrinsic": 0.67, "Bader": 1.3}, "dipole_moment_D": 3.24, "highest_filled_level_eV": -7.66, "orbital_gap_eV": 6.11, "zero_point_energy_kJ_per_mol": 70.3, "entropy_at_298_K_J_per_mol_K": 319, "strongest_harmonic_infrared_bands_[cm⁻¹,km/mol]": [[444, 57], [680, 43], [839, 34], [1959, 344], [2343, 1598]], "atoms_Å": "Sb 0.000 0.000 0.000; H 0.541 0.753 1.438; H 1.616 -0.167 -0.539; O -1.904 2.784 -2.331; C -1.116 2.249 -1.654; N -0.257 1.770 -0.964"}}, {"species": "SbH", "name": "antimony monohydride", "formula": "HSb", "spin": "triplet", "⟨S²⟩_in_ωB97M-V": 2.005, "spins_tried": ["singlet", "triplet"], "starts_relaxed": {"by the learned potential": 18, "by DFT, until clearly higher": 2}, "in_PBE0-D3(BJ)": {"bonds_to_the_centre": [{"ligand": "H", "count": 1, "distances_Å": {"Sb–H": 1.716}, "bond_order": 0.99, "relaxed_force_constant_N_per_m": 221, "ligand's_intrinsic_charge_e": -0.08}], "centre's_charge_e": {"intrinsic": 0.08, "Bader": 0.33}, "centre's_intrinsic_spin_population": 2.05, "dipole_moment_D": 0.19, "highest_filled_level_eV": -6.46, "orbital_gap_eV": 3.59, "zero_point_energy_kJ_per_mol": 11.6, "entropy_at_298_K_J_per_mol_K": 212, "strongest_harmonic_infrared_bands_[cm⁻¹,km/mol]": [[1936, 176]], "atoms_Å": "Sb 0.000 0.000 0.000; H -1.532 -0.690 0.351"}}, {"species": "HNCO", "name": "isocyanic acid", "formula": "CHNO", "smiles": "N=C=O", "spin": "singlet"}], "run_times": ["search over shapes, conformers and spins, with the learned potential OrbMol-v2, 3 runs (2 to 6 atoms): 10 to 39 s each on 4 vCPUs (AMD EPYC, Intel Xeon).", "PBE0-D3(BJ) relaxations and vibrations, in the DFT code, 3 runs (2 to 6 atoms): 28 to 242 s each on 4 vCPUs (AMD EPYC).", "single points in four functionals, with PBE0's charges and bond orders, in the DFT code, 4 runs (2 to 6 atoms): 16 to 55 s each on 4 vCPUs (AMD EPYC).", "PBE0 single points without and with spin–orbit coupling, in the DFT code, 4 runs (2 to 6 atoms): 5 to 7 s each on 4 vCPUs (AMD EPYC).", "CCSD(T) in a triple-zeta basis, and MP2 in a quadruple-zeta one, in the DFT code, 2 runs (6 atoms): 17 to 18 s each on 8 vCPUs (AMD EPYC).", "CCSD(T) in a triple-zeta basis, and MP2 in a quadruple-zeta one, in the DFT code, 2 runs (2 to 4 atoms): 8 s each on 4 vCPUs (AMD EPYC).", "search for the saddle point, with the learned potential OrbMol-v2 (6 atoms): 75 s on 4 vCPUs (AMD EPYC).", "PBE0-D3(BJ) saddle search and vibrations, in the DFT code (6 atoms): 159 s on 4 vCPUs (AMD EPYC)."]}